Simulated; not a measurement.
{"formula": "NaTaS2", "space_group": "P6_3/mmc", "property": "relaxed structure and formation energy", "method": {"name": "r²SCAN", "program": "dft", "known_error": "On compounds other than oxides and halides in our tests, it missed measured formation enthalpies by 0.06 eV per atom and volumes by 1.6% on average. Its competing phases and elements may have used any of our builds. Put on one zero, their energies agreed within 0.13 meV per atom in nine of ten, but about one magnetic run in fifty ended in another state."}, "notes": ["A learned potential took the relaxation's first steps, and DFT finished it. No distortion of lower symmetry was looked for, except any that an order of spins or orbitals brings, so the crystal may be unstable against one.", "The values with spin–orbit coupling rest on a further run, with no atom moved. All the others leave it out.", "The hull is built from a list of measured and predicted phases of these elements, in the same method. Most of those were relaxed by a learned potential and then loosely by DFT, which in a few left the potential's cell as it was.", "In our tests the cohesive energies of 22 transition metals missed by 0.4 eV per atom on average, and a compound carries its elements' errors in proportion.", "The formation energy is relative to bcc Na, bcc Ta and orthorhombic S₈."], "structure": {"cell": {"a": 3.391, "c": 14.186}, "sites": [["Na", "2a", 0, 0, 0], ["Ta", "2b", 0, 0, 0.25], ["S", "4f", "1/3", "2/3", 0.1405]], "relaxed_in": "r²SCAN", "before_relaxation": {"source": "a calculated one from the Alexandria database", "space_group": "P6_3/mmc", "cell": {"a": 3.404, "c": 14.319}, "sites": [["Na", "2a", 0, 0, 0], ["Ta", "2b", 0, 0, 0.25], ["S", "4f", "1/3", "2/3", 0.1411]]}}, "values": {"formation_energy_eV_per_atom": -1.371, "energy_above_hull_meV_per_atom": 0, "cohesive_energy_eV_per_atom": 5.11, "band_gap_eV": 0.77, "gap_is_direct": false, "least_direct_gap_eV": 1.59, "density_g_per_cm3": 6.3, "volume_Å3_per_atom": 17.66, "magnetic_order": "none", "formation_energy_with_spin_orbit_eV_per_atom": -1.365, "band_gap_with_spin_orbit_eV": 0.76, "least_direct_gap_with_spin_orbit_eV": 1.5, "dimensions_of_bonding": 3, "is_polar": false, "nearest_neighbours_Å": {"Ta–S": 2.5, "Na–S": 2.79}, "neighbours": {"Na": "6 S at 2.79 Å", "Ta": "6 S at 2.50 Å and 6 Ta at 3.39 Å [TaS₆ trigonal prism]", "S": "3 Ta at 2.50 Å and 3 Na at 2.79 Å"}, "shortest_distances_of_other_pairs_Å": {"Na–Na": 3.39, "Na–Ta": 3.55}, "lowest_mixture_of_other_formulas": [{"formula": "Na2Ta3S6", "space_group": "P6_322", "share_of_atoms": 0.825, "formation_energy_eV_per_atom": -1.387, "structure_is_by_analogy": true}, {"formula": "Na2S", "space_group": "Fm-3m", "share_of_atoms": 0.15, "formation_energy_eV_per_atom": -1.274, "structure_is_from": "the Materials Project"}, {"formula": "Ta", "space_group": "P-42_1m", "share_of_atoms": 0.025, "formation_energy_eV_per_atom": -0.01, "lies_below_the_elements_reference": true, "structure_is_from": "the Materials Project"}], "energy_above_that_mixture_meV_per_atom": -35}, "notes_on_the_results": {"notes": ["Through its 6 S, Na shares faces with 2 Ta, edges with 6 Na, and corners with 12 Ta. Through its 6 S, Ta shares faces with 2 Na, edges with 6 Ta, and corners with 12 Na.", "Learned potentials relaxed some other structures of this formula and put them higher, and DFT didn't calculate them. The nearest are in space groups P-3m1 and R-3m, and are estimated to lie about 160 and 175 meV per atom higher.", "The relaxed crystal is itself among the listed phases, one built by analogy with a form of NaNbS₂.", "No moments survive from a start with parallel spins.", "The band gap is indirect, from Γ to a point near k = (0.15, 0.14, 0). The least direct gap lies at a point near k = (0.1, 0.08, 0). Here k is in the reciprocal axes of the conventional cell.", "At its size, the gap in r²SCAN is typically 20 to 40% too narrow, by our tests, and can be under half the real one."]}, "run_times": {"relaxation_and_ground_state": ["The learned potential PET-MAD, first guess at the structure, which DFT may not use (8 atoms): 12 s on 4 vCPUs (Intel Xeon).", "r²SCAN single point, 4 runs (8 atoms): from 4 s (363 k-points) to 9 s (576 k-points) on 4 vCPUs (Intel Xeon), summing to 25 s.", "r²SCAN relaxation (8 atoms, 162 k-points, 5 steps): 9 s on 4 vCPUs (Intel Xeon).", "r²SCAN single point with band energies, 3 runs (8 atoms, 243 k-points): from 5 s (bands at 14 k-points) to 10 s (bands at 97 k-points) on 4 vCPUs, summing to 23 s.", "r²SCAN+SOC single point with band energies (8 atoms, 128 k-points, bands at 12 k-points): 12 s on 4 vCPUs (Intel Xeon).", "Together these used 5.4 vCPU-minutes."]}}